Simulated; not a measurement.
{"material": "amorphous Sb₁₄Si₁₀Te₆₁Se₁₅", "nominal_atomic_percent": {"Sb": 14.0, "Se": 15.0, "Si": 10.0, "Te": 61.0}, "how_its_cells_were_made": "A learned potential (a NEP) cooled 6 melts of about 100 atoms (starting temperature 1200 K) at 0.7 K/ps, under 0.3 GPa, and another, PET-MAD, annealed them. VASP, in r²SCAN+rVV10 without spin, then relaxed each glass's atoms and volume at 0 K. The melts were cooled under a load, which was chosen to bring six trial glasses near their measured densities. So fast a quench leaves more disorder than a real glass has, and the composition may really crystallise or unmix.", "cell": "Number 4 of 6. One cell's values scatter about the glass's.", "atoms_in_the_cell": {"Sb": 14, "Se": 15, "Si": 10, "Te": 61}, "structure": {"method": "A learned potential's quench, last relaxed in r²SCAN+rVV10 by our DFT code.", "cubic_cell_side_angstrom": 15.208, "positions_angstrom": {"Sb": [[12.5, 10.87, 14.38], [1.17, 3.11, 1.39], [13.06, 7.51, 10.73], [10.81, 4.29, 0.88], [4.29, 1.69, 0.37], [5.62, 6.98, 5.74], [2.7, 3.0, 8.66], [10.54, 13.2, 11.26], [9.05, 6.59, 10.16], [10.82, 12.27, 3.86], [1.94, 7.22, 2.17], [6.5, 0.57, 7.17], [3.71, 13.72, 11.52], [8.35, 4.1, 7.35]], "Se": [[11.13, 8.13, 12.47], [5.56, 11.91, 1.6], [2.19, 4.71, 12.99], [4.66, 3.54, 10.29], [3.86, 13.56, 14.18], [6.97, 5.7, 9.04], [7.09, 10.7, 4.92], [4.63, 11.38, 10.71], [3.62, 9.77, 3.56], [1.77, 5.5, 9.39], [3.81, 11.84, 6.73], [7.18, 12.49, 8.04], [5.88, 10.16, 13.81], [10.05, 2.27, 6.12], [4.19, 1.57, 12.97]], "Si": [[5.74, 9.04, 4.08], [6.87, 10.3, 0.66], [12.08, 7.09, 14.26], [4.35, 11.48, 14.89], [2.07, 2.45, 12.67], [5.91, 10.97, 6.88], [6.71, 12.19, 10.28], [10.29, 2.97, 4.03], [2.82, 10.07, 5.69], [3.3, 5.21, 11.02]], "Te": [[10.91, 5.56, 8.1], [8.57, 10.63, 11.17], [11.51, 9.74, 4.87], [6.82, 0.5, 0.66], [12.76, 0.41, 8.55], [6.84, 8.14, 2.02], [8.81, 6.43, 5.29], [15.06, 5.54, 1.21], [14.44, 1.54, 2.77], [1.33, 4.28, 5.27], [2.82, 0.84, 4.73], [0.11, 9.01, 11.56], [0.43, 12.57, 9.18], [5.81, 3.12, 6.21], [9.29, 9.17, 8.55], [5.35, 4.36, 0.67], [12.13, 3.76, 9.82], [0.8, 7.07, 5.36], [8.61, 12.73, 13.45], [12.12, 9.39, 8.78], [1.08, 12.73, 11.82], [14.01, 4.01, 6.89], [12.55, 4.65, 13.85], [9.7, 3.67, 11.29], [7.05, 4.24, 13.59], [12.39, 4.2, 3.31], [9.73, 1.08, 13.79], [8.44, 2.03, 9.45], [0.3, 9.73, 8.84], [0.33, 1.66, 14.31], [14.84, 11.45, 2.6], [12.78, 9.18, 2.49], [5.98, 8.73, 8.07], [6.35, 1.65, 3.19], [1.07, 1.57, 10.53], [3.62, 5.29, 3.42], [4.45, 7.43, 11.45], [9.3, 10.77, 0.38], [3.11, 7.88, 7.05], [2.19, 10.18, 14.93], [12.12, 12.98, 8.06], [1.42, 14.89, 2.71], [10.16, 0.7, 2.89], [6.6, 14.46, 4.61], [6.82, 6.86, 12.89], [3.22, 7.63, 14.92], [11.89, 0.4, 12.19], [1.24, 0.17, 6.92], [0.37, 10.4, 5.62], [14.38, 12.71, 0.08], [4.05, 0.07, 8.4], [13.44, 13.29, 4.16], [12.78, 11.54, 11.68], [10.05, 13.5, 6.24], [11.68, 1.05, 0.64], [7.11, 14.45, 11.27], [13.92, 6.93, 7.17], [8.36, 4.55, 3.3], [10.5, 7.18, 1.01], [14.17, 8.5, 14.7], [13.81, 1.03, 6.04]]}}, "density": {"method": "The volume that VASP's r²SCAN+rVV10 gave after the learned potential's quench.", "known_error": "It was about 4% under the measured density in 32 chalcogenide glasses and films.", "g_per_cm3": 5.17}, "thermal_conductivity": {"method": "Calculated by the harmonic theory of Allen and Feldman, in r²SCAN+rVV10 without spin, by our plane-wave PAW DFT code. That relaxed the cell's atoms again at its volume, to 0.003 eV/Å, and found its force constants by perturbation theory, at 300 eV and Γ. They were interpolated to 4×4×4 wavevectors. The long-ranged forces of the Born charges are left out in this cell, where the filled and empty levels at that k-point, which may be a defect's, lie within 0.5 eV, and the levels there are smeared by 0.05 eV. A mode's diffusivity sums its couplings to the others by the heat flux, and we gave that sum's delta function a Gaussian's standard deviation of 0.29 meV, which is four spacings of the lower half of the modes. The modes have Bose–Einstein statistics, and the structure is frozen at every temperature. Anharmonicity, the long free paths of sound waves, any electrons' heat and a film's interfaces are left out.", "known_error": "It usually reads low, and it failed its check on changes. For about 35 chalcogenide glasses and films at room temperature, it gave a median of about 0.75 of the measured value, and 0.6 to 1.15 for eight in ten. Most bulk selenides read about 0.7, as did Ge₂Sb₂Te₅, the best-measured film, while one laboratory's films and two Te-rich glasses mostly read high. It followed the changes among bulk Ge–Ga–Se glasses, but among like tellurides it did worse than assuming none. Other temperatures are unchecked, and many such glasses soften or crystallise below 600 K.", "cautions": ["Some of these results are doubtful; see the notes after them."], "at_300_k_w_per_m_k": 0.12, "along_x_y_and_z_at_300_k_w_per_m_k": [0.109, 0.107, 0.142], "by_temperature_w_per_m_k": {"100 K": 0.113, "150 K": 0.117, "200 K": 0.118, "250 K": 0.119, "300 K": 0.12, "400 K": 0.12, "500 K": 0.12, "600 K": 0.12}, "notes_on_the_results": {"cautions": ["In this cell, some interpolated modes away from Γ are imaginary, and are left out."]}}, "run_times": ["r²SCAN+rVV10 relaxation, perturbation theory and Allen–Feldman sums in our DFT code (100 atoms): 3,294 s on 16 vCPUs (AMD EPYC)."]}